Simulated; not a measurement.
{"formula": "SrZrRh", "space_group": "P4/nmm", "property": "optical response and colour of a metal", "method": {"name": "r²SCAN", "program": "dft", "known_error": "In our tests on 21 metals, its reflectance near 633 nm missed the measured one by 4 percentage points in the median, but by 19 to 28 in copper, TiN and AuAl₂, and in an earlier test by 38 in VN."}, "notes": ["The spectrum is that of independent particles, without local fields or spin–orbit coupling. The free electrons' damping isn't calculated, but taken as 0.1 eV. The transitions between bands are smeared by 0.1 eV, and their lifetimes, which would smooth peaks and dips, are left out.", "A reflectance is a flat surface's at normal incidence, and the colour is that of its mirror reflection in daylight. They and ε are means over polarisations. The film is free-standing and has that mean ε, and the sunlight is AM1.5G. The sphere is far smaller than the wavelength, and a value for a range is a mean over photon energy. The dip is the lowest clear local minimum from 390 to 750 nm, and its place is only rough.", "The lowest plasmon is taken as the first energy at which ε₁ rises through zero with an ε₂ under 2, or under 5 if that zero is sharp. The strongest peak of energy loss can lie far higher. Over 8 eV ε₁ often grazes zero, so the plasmon can be many eV wide, and another zero could have counted. Its energy hasn't been tested against measurement."], "structure": {"origin_choice": 2, "cell": {"a": 4.64, "c": 7.528}, "sites": [["Sr", "2c", 0.25, 0.25, 0.36], ["Zr", "2a", 0.75, 0.25, 0], ["Rh", "2c", 0.25, 0.25, 0.8254]], "relaxed_in": "r²SCAN", "starting_structure": "a calculated one from the Alexandria database"}, "values": {"unscreened_plasma_energy_of_free_electrons_eV": 2.93, "least_unscreened_plasma_energy_over_polarisations_eV": 1.15, "polarisation_of_plasmon_and_onset": "across c", "lowest_plasmon_eV": 11.36, "interband_onset_eV": null, "reflectance_percent": {"450 nm": 46, "550 nm": 40, "633 nm": 45, "650 nm": 47}, "permittivity_at_633_nm": {"ε1": 1.0, "ε2": 12}, "dip_in_reflectance": {"wavelength_nm": 580, "reflectance_percent": 37}, "interband_ε2": {"0.5 eV": 11, "0.75 eV": 14, "1 eV": 24, "1.25 eV": 23, "1.5 eV": 19, "2 eV": 12, "3 eV": 11, "5 eV": 7.2}, "colour_CIELAB": {"L*": 70, "a*": 2, "b*": -5, "C*": 5}, "sunlight_absorbed_by_an_opaque_piece_percent": 51, "daylight_through_a_10_nm_film_percent": 35, "width_of_hyperbolic_range_eV": 0.17, "absorption_of_a_small_sphere_in_water_um2_per_um3": {"400 to 700 nm": 17, "700 to 1350 nm": 6.5}, "mean_interband_ε2_from_800_to_2500_nm": 19}, "ground_state": {"method": "r²SCAN", "program": "dft", "energy_above_hull_meV_per_atom": 103, "magnetic_order": "none"}, "notes_on_the_results": {"notes": ["The free electrons' plasma energy is 2.93 eV (3.5 across c and 1.2 along c). The plasmon is given for light polarised across c, where the crystal conducts best. That polarisation's ε₁ first rises through zero at 0.75 eV, but with an ε₂ of 15 that is too damped to count as a plasmon. The lowest zero that is sharp, or has little loss, is the plasmon at 11.36 eV.", "Up to 8 eV, the mean ε₂ of the transitions between bands has local peaks of 26 at 1.1 eV and 14 at 2.7 eV. For light polarised across c, the ε₂ of the transitions between bands is already over 1 at 0.3 eV, the lowest energy that is looked at, so no onset is given. A clear window, in which it stays under 1 just above the plasmon, is looked for only where the plasmon lies under 5 eV.", "At 633 nm, by axis, ε is −0.74 + 10i across c and 4.5 + 17i along c. Depending on the polarisation, it reflects 44% across c and 47% along c, a contrast of 3 points.", "Between 0.5 and 5 eV, a small sphere of it in water absorbs with its most prominent peak at 4.88 eV, where its cross-section for each volume is 72 μm² per μm³ and ε is −1.9 + 6.4i for the polarisation that absorbs most. The sphere's plasmon needs ε₁ near −3.5 and a small ε₂.", "From 0.46 eV to 0.63 eV the crystal is hyperbolic: ε₁ is negative for one polarisation and positive for another, and in both larger in size than ε₂. The loss matters least at 0.55 eV, where ε is −27 + 14i across c and 22 + 19i along c. Its lower end is set by the positive ε₁, and just beyond it ε is 19 + 19i along c. Its upper end is set by the negative ε₁, and just beyond it ε is −12 + 13i across c."]}, "run_times": {"this_property": ["r²SCAN single point with independent-particle optics (6 atoms, 384 k-points, 192-point k-mesh for the optics, 115 bands, k·p interpolation between the k-points): 56 s on 4 vCPUs (AMD EPYC)."]}}